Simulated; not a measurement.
{"material": "amorphous Ti₀.₇Si₀.₃O₂ on 4H-SiC", "family": "amorphous insulators on GaN and silicon carbide", "design": {"channel": "4H-SiC", "host": "Ti", "guest": "Si", "share": 0.3, "nitrogen": 0}, "what": "one periodic stack of amorphous Ti₀.₇Si₀.₃O₂ and 4H-SiC(0001), with two interfaces", "formula": "Ti23C120H24O78Si130", "method": "Quenched from the melt with the learned potential PET-MAD, and partly relaxed in r²SCAN with the channel's inner planes held. The barriers use this stack's line-up, HSE06 edges for the channel, and dielectric-dependent PBE0 edges for the vibrating glass. The channel is two mirrored halves, whose backs are capped with hydrogen and face each other across a gap.", "check_against_measurements": {"summary": "Barriers for holes were compared with 18 photoemission values from three groups, mostly of simple oxides on GaN. A change of insulator within one group's values was 0.63 eV off, against 1.03 eV for predicting no change, but among the metal oxides alone it was hardly better than predicting no change. Barriers for electrons failed the same check (1.6 eV off, no better than no change), and oxynitrides, the interface's own dipole and the other properties are unchecked.", "properties": {"barrier for holes": {"bar": "missed, with an error in a change of 0.63 eV, where 0.5 was allowed and predicting no change gives 1.03", "least_change_taken_as_resolved": "0.65 eV"}}, "failed": {"barrier for electrons": "an error in a change of 1.63 eV, against a bar of 0.50 and 1.60 for predicting no change"}}, "known_limit": "Against 12 measured cases on GaN and SiC, ten of this method's conduction edges were within about 0.8 eV, as often high as low. MgO's was about 3 eV too low, and that of an oxide of Al and Ti 1.5 eV too high. So a change in the barrier for electrons between insulators was no better than predicting none.", "caveats": ["By our own rule, a cell is partly crystallised if its cations' strongest Bragg peak is over half a perfect crystal's. Glassy ones have 0.15 to 0.4 of it, and some lie between.", "The hybrid's gaps of these glasses can miss those of real films by about 2 eV either way. Silica's is 9.9 eV against a measured 8.9 (Afanas'ev and Stesmans, 2000), and MgO's barriers on GaN are 2.3 eV for holes and 0.1 for electrons, against a measured 1.2 and 2.8 (Supardan and colleagues, 2019)."], "quench_ps": 13.8, "partly_crystallised": false, "strongest_bragg_peak_of_the_cations": 0.236, "barriers_ev": {"electrons": 0.954, "holes": 1.814}, "r2scan_gap_at_one_k_point_ev": 1.335, "largest_force_left_ev_angstrom": 1.4, "structure_from_learned_potential": {"lattice_angstrom": [[9.228, 5.328, 0.0], [-9.228, 5.328, 0.0], [0.0, 0.0, 46.382]], "sites_fractional": [["Si", 0.9905, 0.4998, 0.5912], ["Si", 0.1646, 0.8391, 0.5931], ["Si", 0.9969, 0.0055, 0.5896], ["Si", 0.161, 0.341, 0.5896], ["Si", 0.3384, 0.6739, 0.5908], ["Si", 0.3332, 0.1686, 0.5892], ["Si", 0.4869, 0.4942, 0.5924], ["Si", 0.668, 0.8391, 0.5902], ["Si", 0.4976, 0.0023, 0.5895], ["Si", 0.6605, 0.3322, 0.5904], ["Si", 0.8272, 0.6646, 0.5922], ["Si", 0.834, 0.1719, 0.5901], ["C", 0.1646, 0.6697, 0.5799], ["C", 0.3299, 1.0, 0.5767], ["C", 0.1658, 0.1719, 0.5774], ["C", 0.3303, 0.5039, 0.577], ["C", 0.5019, 0.8386, 0.5763], ["C", 0.4974, 0.336, 0.5768], ["C", 0.6598, 0.665, 0.5793], ["C", 0.8321, 0.0041, 0.5763], ["C", 0.6652, 0.1687, 0.5772], ["C", 0.8266, 0.5009, 0.577], ["C", 0.9956, 0.8343, 0.5786], ["C", 0.9956, 0.3378, 0.5759], ["Si", 0.1663, 0.6674, 0.5376], ["Si", 0.3323, 0.9993, 0.5364], ["Si", 0.1665, 0.1676, 0.5365], ["Si", 0.3331, 0.5008, 0.5365], ["Si", 0.5005, 0.8343, 0.5362], ["Si", 0.4999, 0.3343, 0.5364], ["Si", 0.6651, 0.6656, 0.5374], ["Si", 0.8331, 0.0007, 0.5361], ["Si", 0.6667, 0.1671, 0.5365], ["Si", 0.832, 0.5001, 0.5366], ["Si", 0.9993, 0.833, 0.5372], ["Si", 0.9991, 0.3343, 0.5361], ["C", 0.1667, 0.5, 0.5231], ["C", 0.3333, 0.8333, 0.5231], ["C", 0.1667, 1.0, 0.5231], ["C", 0.3333, 0.3333, 0.5231], ["C", 0.5, 0.6667, 0.5231], ["C", 0.5, 0.1667, 0.5231], ["C", 0.6667, 0.5, 0.5231], ["C", 0.8333, 0.8333, 0.5231], ["C", 0.6667, 1.0, 0.5231], ["C", 0.8333, 0.3333, 0.5231], ["C", 0.0, 0.6667, 0.5231], ["C", 0.0, 0.1667, 0.5231], ["Si", 0.1667, 0.5, 0.4823], ["Si", 0.3333, 0.8333, 0.4823], ["Si", 0.1667, 1.0, 0.4823], ["Si", 0.3333, 0.3333, 0.4823], ["Si", 0.5, 0.6667, 0.4823], ["Si", 0.5, 0.1667, 0.4823], ["Si", 0.6667, 0.5, 0.4823], ["Si", 0.8333, 0.8333, 0.4823], ["Si", 0.6667, 1.0, 0.4823], ["Si", 0.8333, 0.3333, 0.4823], ["Si", 0.0, 0.6667, 0.4823], ["Si", 0.0, 0.1667, 0.4823], ["C", 0.1667, 0.6667, 0.4687], ["C", 0.3333, 0.0, 0.4687], ["C", 0.1667, 0.1667, 0.4687], ["C", 0.3333, 0.5, 0.4687], ["C", 0.5, 0.8333, 0.4687], ["C", 0.5, 0.3333, 0.4687], ["C", 0.6667, 0.6667, 0.4687], ["C", 0.8333, 0.0, 0.4687], ["C", 0.6667, 0.1667, 0.4687], ["C", 0.8333, 0.5, 0.4687], ["C", 0.0, 0.8333, 0.4687], ["C", 0.0, 0.3333, 0.4687], ["Si", 0.1667, 0.6667, 0.428], ["Si", 0.3333, 0.0, 0.428], ["Si", 0.1667, 0.1667, 0.428], ["Si", 0.3333, 0.5, 0.428], ["Si", 0.5, 0.8333, 0.428], ["Si", 0.5, 0.3333, 0.428], ["Si", 0.6667, 0.6667, 0.428], ["Si", 0.8333, 0.0, 0.428], ["Si", 0.6667, 0.1667, 0.428], ["Si", 0.8333, 0.5, 0.428], ["Si", 0.0, 0.8333, 0.428], ["Si", 0.0, 0.3333, 0.428], ["C", 1.0, 0.5, 0.4145], ["C", 0.1667, 0.8333, 0.4145], ["C", 0.0, 0.0, 0.4145], ["C", 0.1667, 0.3333, 0.4145], ["C", 0.3333, 0.6667, 0.4145], ["C", 0.3333, 0.1667, 0.4145], ["C", 0.5, 0.5, 0.4145], ["C", 0.6667, 0.8333, 0.4145], ["C", 0.5, 1.0, 0.4145], ["C", 0.6667, 0.3333, 0.4145], ["C", 0.8333, 0.6667, 0.4145], ["C", 0.8333, 0.1667, 0.4145], ["Si", 1.0, 0.5, 0.3737], ["Si", 0.1667, 0.8333, 0.3737], ["Si", 0.0, 0.0, 0.3737], ["Si", 0.1667, 0.3333, 0.3737], ["Si", 0.3333, 0.6667, 0.3737], ["Si", 0.3333, 0.1667, 0.3737], ["Si", 0.5, 0.5, 0.3737], ["Si", 0.6667, 0.8333, 0.3737], ["Si", 0.5, 1.0, 0.3737], ["Si", 0.6667, 0.3333, 0.3737], ["Si", 0.8333, 0.6667, 0.3737], ["Si", 0.8333, 0.1667, 0.3737], ["C", 0.1667, 0.6667, 0.3601], ["C", 0.3333, 0.0, 0.3601], ["C", 0.1667, 0.1667, 0.3601], ["C", 0.3333, 0.5, 0.3601], ["C", 0.5, 0.8333, 0.3601], ["C", 0.5, 0.3333, 0.3601], ["C", 0.6667, 0.6667, 0.3601], ["C", 0.8333, 0.0, 0.3601], ["C", 0.6667, 0.1667, 0.3601], ["C", 0.8333, 0.5, 0.3601], ["C", 0.0, 0.8333, 0.3601], ["C", 0.0, 0.3333, 0.3601], ["H", 0.1667, 0.6667, 0.337], ["H", 0.3333, 0.0, 0.337], ["H", 0.1667, 0.1667, 0.337], ["H", 0.3333, 0.5, 0.337], ["H", 0.5, 0.8333, 0.337], ["H", 0.5, 0.3333, 0.337], ["H", 0.6667, 0.6667, 0.337], ["H", 0.8333, 0.0, 0.337], ["H", 0.6667, 0.1667, 0.337], ["H", 0.8333, 0.5, 0.337], ["H", 0.0, 0.8333, 0.337], ["H", 0.0, 0.3333, 0.337], ["Si", 0.993, 0.5007, 0.9993], ["Si", 0.1636, 0.8336, 0.9974], ["Si", 0.0077, 0.01, 0.9986], ["Si", 0.1661, 0.345, 0.0001], ["Si", 0.3331, 0.6692, 0.0074], ["Si", 0.3351, 0.1712, 0.0003], ["Si", 0.5003, 0.4993, 0.9993], ["Si", 0.6678, 0.8328, 0.9996], ["Si", 0.5029, 0.0081, 0.999], ["Si", 0.6665, 0.3348, 0.0005], ["Si", 0.8352, 0.6784, 0.999], ["Si", 0.8314, 0.1687, 0.001], ["C", 0.1646, 0.6673, 0.0128], ["C", 0.332, 0.9996, 0.0121], ["C", 0.1698, 0.1768, 0.0132], ["C", 0.3365, 0.5043, 0.0144], ["C", 0.5016, 0.8384, 0.0121], ["C", 0.5009, 0.3352, 0.0139], ["C", 0.6654, 0.6676, 0.0135], ["C", 0.835, 0.0014, 0.0125], ["C", 0.6659, 0.1687, 0.0151], ["C", 0.8309, 0.5067, 0.013], ["C", 0.0033, 0.8402, 0.0131], ["C", 0.9971, 0.3367, 0.0138], ["Si", 0.1655, 0.6667, 0.0546], ["Si", 0.3329, 0.0, 0.0536], ["Si", 0.1668, 0.1682, 0.054], ["Si", 0.334, 0.4999, 0.0552], ["Si", 0.5012, 0.8351, 0.0546], ["Si", 0.5005, 0.3337, 0.0543], ["Si", 0.667, 0.6665, 0.0541], ["Si", 0.8342, 0.9999, 0.0538], ["Si", 0.6663, 0.1672, 0.0548], ["Si", 0.8325, 0.5012, 0.0539], ["Si", 0.0008, 0.8349, 0.0538], ["Si", 0.999, 0.3336, 0.0543], ["C", 0.1667, 0.5, 0.0677], ["C", 0.3333, 0.8333, 0.0677], ["C", 0.1667, 1.0, 0.0677], ["C", 0.3333, 0.3333, 0.0677], ["C", 0.5, 0.6667, 0.0677], ["C", 0.5, 0.1667, 0.0677], ["C", 0.6667, 0.5, 0.0677], ["C", 0.8333, 0.8333, 0.0677], ["C", 0.6667, 1.0, 0.0677], ["C", 0.8333, 0.3333, 0.0677], ["C", 0.0, 0.6667, 0.0677], ["C", 0.0, 0.1667, 0.0677], ["Si", 0.1667, 0.5, 0.1086], ["Si", 0.3333, 0.8333, 0.1086], ["Si", 0.1667, 1.0, 0.1086], ["Si", 0.3333, 0.3333, 0.1086], ["Si", 0.5, 0.6667, 0.1086], ["Si", 0.5, 0.1667, 0.1086], ["Si", 0.6667, 0.5, 0.1086], ["Si", 0.8333, 0.8333, 0.1086], ["Si", 0.6667, 1.0, 0.1086], ["Si", 0.8333, 0.3333, 0.1086], ["Si", 0.0, 0.6667, 0.1086], ["Si", 0.0, 0.1667, 0.1086], ["C", 0.1667, 0.6667, 0.1222], ["C", 0.3333, 0.0, 0.1222], ["C", 0.1667, 0.1667, 0.1222], ["C", 0.3333, 0.5, 0.1222], ["C", 0.5, 0.8333, 0.1222], ["C", 0.5, 0.3333, 0.1222], ["C", 0.6667, 0.6667, 0.1222], ["C", 0.8333, 0.0, 0.1222], ["C", 0.6667, 0.1667, 0.1222], ["C", 0.8333, 0.5, 0.1222], ["C", 0.0, 0.8333, 0.1222], ["C", 0.0, 0.3333, 0.1222], ["Si", 0.1667, 0.6667, 0.1629], ["Si", 0.3333, 0.0, 0.1629], ["Si", 0.1667, 0.1667, 0.1629], ["Si", 0.3333, 0.5, 0.1629], ["Si", 0.5, 0.8333, 0.1629], ["Si", 0.5, 0.3333, 0.1629], ["Si", 0.6667, 0.6667, 0.1629], ["Si", 0.8333, 0.0, 0.1629], ["Si", 0.6667, 0.1667, 0.1629], ["Si", 0.8333, 0.5, 0.1629], ["Si", 0.0, 0.8333, 0.1629], ["Si", 0.0, 0.3333, 0.1629], ["C", 1.0, 0.5, 0.1763], ["C", 0.1667, 0.8333, 0.1763], ["C", 0.0, 0.0, 0.1763], ["C", 0.1667, 0.3333, 0.1763], ["C", 0.3333, 0.6667, 0.1763], ["C", 0.3333, 0.1667, 0.1763], ["C", 0.5, 0.5, 0.1763], ["C", 0.6667, 0.8333, 0.1763], ["C", 0.5, 1.0, 0.1763], ["C", 0.6667, 0.3333, 0.1763], ["C", 0.8333, 0.6667, 0.1763], ["C", 0.8333, 0.1667, 0.1763], ["Si", 1.0, 0.5, 0.2171], ["Si", 0.1667, 0.8333, 0.2171], ["Si", 0.0, 0.0, 0.2171], ["Si", 0.1667, 0.3333, 0.2171], ["Si", 0.3333, 0.6667, 0.2171], ["Si", 0.3333, 0.1667, 0.2171], ["Si", 0.5, 0.5, 0.2171], ["Si", 0.6667, 0.8333, 0.2171], ["Si", 0.5, 1.0, 0.2171], ["Si", 0.6667, 0.3333, 0.2171], ["Si", 0.8333, 0.6667, 0.2171], ["Si", 0.8333, 0.1667, 0.2171], ["C", 0.1667, 0.6667, 0.2307], ["C", 0.3333, 0.0, 0.2307], ["C", 0.1667, 0.1667, 0.2307], ["C", 0.3333, 0.5, 0.2307], ["C", 0.5, 0.8333, 0.2307], ["C", 0.5, 0.3333, 0.2307], ["C", 0.6667, 0.6667, 0.2307], ["C", 0.8333, 0.0, 0.2307], ["C", 0.6667, 0.1667, 0.2307], ["C", 0.8333, 0.5, 0.2307], ["C", 0.0, 0.8333, 0.2307], ["C", 0.0, 0.3333, 0.2307], ["H", 0.1667, 0.6667, 0.2538], ["H", 0.3333, 0.0, 0.2538], ["H", 0.1667, 0.1667, 0.2538], ["H", 0.3333, 0.5, 0.2538], ["H", 0.5, 0.8333, 0.2538], ["H", 0.5, 0.3333, 0.2538], ["H", 0.6667, 0.6667, 0.2538], ["H", 0.8333, 0.0, 0.2538], ["H", 0.6667, 0.1667, 0.2538], ["H", 0.8333, 0.5, 0.2538], ["H", 0.0, 0.8333, 0.2538], ["H", 0.0, 0.3333, 0.2538], ["O", 0.3269, 0.0411, 0.6688], ["O", 0.8145, 0.1711, 0.9662], ["Si", 0.3462, 0.4962, 0.7128], ["O", 0.107, 0.8744, 0.7864], ["Ti", 0.5242, 0.1756, 0.6542], ["O", 0.0705, 0.257, 0.7673], ["Ti", 0.8194, 0.9053, 0.879], ["O", 0.0321, 0.0309, 0.9638], ["O", 0.743, 0.481, 0.853], ["Si", 0.8577, 0.3312, 0.9038], ["Si", 0.2248, 0.6442, 0.7565], ["Ti", 0.8495, 0.5295, 0.6535], ["O", 0.7239, 0.3331, 0.6771], ["O", 0.8848, 0.0681, 0.6736], ["O", 0.8568, 0.4813, 0.9106], ["O", 0.9284, 0.7692, 0.7347], ["O", 0.7794, 0.5896, 0.6882], ["Si", 0.4493, 0.9483, 0.7546], ["O", 0.7469, 0.7194, 0.8706], ["O", 0.3373, 0.1677, 0.9654], ["O", 0.255, 0.296, 0.9235], ["O", 0.63, 0.1839, 0.8361], ["O", 0.011, 0.9858, 0.873], ["O", 0.1938, 0.8849, 0.8513], ["Ti", 0.6025, 0.3384, 0.8314], ["O", 0.0061, 0.9063, 0.6689], ["O", 0.5146, 0.538, 0.7181], ["O", 0.6477, 0.838, 0.6773], ["O", 0.9965, 0.0208, 0.625], ["O", 0.4796, 0.3399, 0.6723], ["O", 0.5522, 0.409, 0.8961], ["O", 0.1667, 0.8621, 0.6284], ["O", 0.2129, 0.3873, 0.8146], ["O", 0.4978, 0.0027, 0.6251], ["Si", 0.7546, 0.7735, 0.9424], ["O", 0.624, 0.3681, 0.7919], ["O", 0.5885, 0.0513, 0.6719], ["Si", 0.0791, 0.3619, 0.794], ["O", 0.6639, 0.3115, 0.9655], ["O", 0.8533, 0.1843, 0.6251], ["O", 0.3628, 0.7899, 0.7702], ["O", 0.441, 0.3513, 0.8393], ["O", 0.1425, 0.1044, 0.8229], ["O", 0.0248, 0.6371, 0.6714], ["Ti", 0.6047, 0.442, 0.7051], ["O", 0.3809, 0.7015, 0.6249], ["Ti", 0.2065, 0.9791, 0.8174], ["Ti", 0.9726, 0.66, 0.7139], ["O", 0.9523, 0.4889, 0.6254], ["O", 0.6635, 0.6294, 0.9233], ["Ti", 0.7976, 0.1844, 0.8405], ["O", 0.3563, 0.7894, 0.6742], ["O", 0.1733, 0.3922, 0.9668], ["O", 0.2325, 0.0247, 0.9117], ["O", 0.7083, 0.1969, 0.918], ["O", 0.3361, 0.0046, 0.7469], ["O", 0.8417, 0.7139, 0.964], ["Ti", 0.6697, 0.0007, 0.7009], ["O", 0.8198, 0.652, 0.6279], ["O", 0.2391, 0.3285, 0.7211], ["Ti", 0.1835, 0.4453, 0.9285], ["O", 0.4852, 0.4833, 0.9651], ["O", 0.7684, 0.0133, 0.8557], ["Ti", 0.1119, 0.902, 0.8843], ["O", 0.5659, 0.3125, 0.7324], ["Ti", 0.1226, 0.9008, 0.748], ["Ti", 0.0035, 0.2445, 0.6513], ["Ti", 0.2039, 0.8166, 0.6705], ["Si", 0.6757, 0.175, 0.9518], ["Ti", 0.4991, 0.221, 0.7698], ["O", 0.5324, 0.9229, 0.7273], ["O", 0.3424, 0.1644, 0.6241], ["Ti", 0.7367, 0.5533, 0.8883], ["O", 0.1154, 0.6936, 0.744], ["O", 0.1167, 0.0652, 0.7406], ["Si", 0.3635, 0.3841, 0.6573], ["O", 0.1448, 0.8083, 0.963], ["O", 0.331, 0.281, 0.7708], ["O", 0.9769, 0.5104, 0.9652], ["O", 0.8231, 0.9042, 0.9194], ["O", 0.3729, 0.5557, 0.9136], ["O", 0.2917, 0.5923, 0.7297], ["O", 0.7882, 0.1773, 0.7161], ["Ti", 0.1957, 0.1196, 0.939], ["O", 0.9265, 0.2843, 0.8106], ["O", 0.6632, 0.818, 0.9647], ["Ti", 0.5065, 0.8477, 0.6499], ["Ti", 0.1723, 0.0466, 0.6507], ["O", 0.4472, 0.4631, 0.6271], ["Ti", 0.0348, 0.6507, 0.9356], ["Ti", 0.2982, 0.2773, 0.8135], ["O", 0.1703, 0.6169, 0.9236], ["Ti", 0.8377, 0.9015, 0.6571], ["O", 0.569, 0.092, 0.7714], ["O", 0.1564, 0.8456, 0.7046], ["O", 0.894, 0.4607, 0.7214], ["O", 0.9784, 0.3519, 0.6777], ["O", 0.3809, 0.1286, 0.8053], ["O", 0.5301, 0.0282, 0.9638], ["Si", 0.1877, 0.2315, 0.7502], ["O", 0.2015, 0.2304, 0.6609], ["O", 0.0011, 0.3311, 0.9157], ["O", 0.8665, 0.3085, 0.8699], ["O", 0.1454, 0.3581, 0.6241], ["Si", 0.847, 0.3295, 0.6998], ["O", 0.6428, 0.3151, 0.6258], ["O", 0.134, 0.5205, 0.7797], ["Ti", 0.4672, 0.4653, 0.9242], ["O", 0.9878, 0.7438, 0.9054], ["O", 0.3427, 0.4986, 0.6771], ["O", 0.6837, 0.8576, 0.6255]]}, "structure_after_r2scan": {"lattice_angstrom": [[9.228, 5.328, 0.0], [-9.228, 5.328, 0.0], [0.0, 0.0, 46.382]], "sites_fractional": [["Si", 0.9936, 0.4966, 0.5907], ["Si", 0.166, 0.8337, 0.5924], ["Si", 0.9988, 0.0014, 0.5896], ["Si", 0.1621, 0.3359, 0.5899], ["Si", 0.3391, 0.6688, 0.5903], ["Si", 0.3362, 0.1642, 0.5897], ["Si", 0.4881, 0.4889, 0.5925], ["Si", 0.6689, 0.835, 0.5899], ["Si", 0.4991, 0.9984, 0.5897], ["Si", 0.6647, 0.3316, 0.5908], ["Si", 0.8293, 0.6621, 0.5913], ["Si", 0.8349, 0.1676, 0.5901], ["C", 0.1665, 0.6661, 0.5792], ["C", 0.3314, 0.9963, 0.5767], ["C", 0.1681, 0.1681, 0.5778], ["C", 0.3312, 0.499, 0.5771], ["C", 0.5029, 0.8354, 0.5763], ["C", 0.4994, 0.3321, 0.5771], ["C", 0.6605, 0.6611, 0.5792], ["C", 0.8338, 0.0007, 0.5763], ["C", 0.6664, 0.1661, 0.5776], ["C", 0.8295, 0.4989, 0.5767], ["C", 0.9976, 0.8316, 0.5783], ["C", 0.9971, 0.3337, 0.5761], ["Si", 0.1666, 0.6667, 0.5373], ["Si", 0.3327, 0.9988, 0.5364], ["Si", 0.1671, 0.1671, 0.5367], ["Si", 0.3331, 0.4997, 0.5366], ["Si", 0.5007, 0.834, 0.5361], ["Si", 0.5002, 0.3336, 0.5366], ["Si", 0.6649, 0.6647, 0.5373], ["Si", 0.8333, 0.0003, 0.5361], ["Si", 0.6668, 0.1668, 0.5366], ["Si", 0.8322, 0.4997, 0.5365], ["Si", 0.9996, 0.8326, 0.537], ["Si", 0.9993, 0.3335, 0.5361], ["C", 0.1667, 0.5, 0.5231], ["C", 0.3333, 0.8333, 0.5231], ["C", 0.1667, 1.0, 0.5231], ["C", 0.3333, 0.3333, 0.5231], ["C", 0.5, 0.6667, 0.5231], ["C", 0.5, 0.1667, 0.5231], ["C", 0.6667, 0.5, 0.5231], ["C", 0.8333, 0.8333, 0.5231], ["C", 0.6667, 1.0, 0.5231], ["C", 0.8333, 0.3333, 0.5231], ["C", 0.0, 0.6667, 0.5231], ["C", 0.0, 0.1667, 0.5231], ["Si", 0.1667, 0.5, 0.4823], ["Si", 0.3333, 0.8333, 0.4823], ["Si", 0.1667, 1.0, 0.4823], ["Si", 0.3333, 0.3333, 0.4823], ["Si", 0.5, 0.6667, 0.4823], ["Si", 0.5, 0.1667, 0.4823], ["Si", 0.6667, 0.5, 0.4823], ["Si", 0.8333, 0.8333, 0.4823], ["Si", 0.6667, 1.0, 0.4823], ["Si", 0.8333, 0.3333, 0.4823], ["Si", 0.0, 0.6667, 0.4823], ["Si", 0.0, 0.1667, 0.4823], ["C", 0.1667, 0.6667, 0.4687], ["C", 0.3333, 0.0, 0.4687], ["C", 0.1667, 0.1667, 0.4687], ["C", 0.3333, 0.5, 0.4687], ["C", 0.5, 0.8333, 0.4687], ["C", 0.5, 0.3333, 0.4687], ["C", 0.6667, 0.6667, 0.4687], ["C", 0.8333, 0.0, 0.4687], ["C", 0.6667, 0.1667, 0.4687], ["C", 0.8333, 0.5, 0.4687], ["C", 0.0, 0.8333, 0.4687], ["C", 0.0, 0.3333, 0.4687], ["Si", 0.1667, 0.6667, 0.428], ["Si", 0.3333, 0.0, 0.428], ["Si", 0.1667, 0.1667, 0.428], ["Si", 0.3333, 0.5, 0.428], ["Si", 0.5, 0.8333, 0.428], ["Si", 0.5, 0.3333, 0.428], ["Si", 0.6667, 0.6667, 0.428], ["Si", 0.8333, 0.0, 0.428], ["Si", 0.6667, 0.1667, 0.428], ["Si", 0.8333, 0.5, 0.428], ["Si", 0.0, 0.8333, 0.428], ["Si", 0.0, 0.3333, 0.428], ["C", 1.0, 0.5, 0.4145], ["C", 0.1667, 0.8333, 0.4145], ["C", 0.0, 0.0, 0.4145], ["C", 0.1667, 0.3333, 0.4145], ["C", 0.3333, 0.6667, 0.4145], ["C", 0.3333, 0.1667, 0.4145], ["C", 0.5, 0.5, 0.4145], ["C", 0.6667, 0.8333, 0.4145], ["C", 0.5, 1.0, 0.4145], ["C", 0.6667, 0.3333, 0.4145], ["C", 0.8333, 0.6667, 0.4145], ["C", 0.8333, 0.1667, 0.4145], ["Si", 1.0, 0.5, 0.3737], ["Si", 0.1667, 0.8333, 0.3737], ["Si", 0.0, 0.0, 0.3737], ["Si", 0.1667, 0.3333, 0.3737], ["Si", 0.3333, 0.6667, 0.3737], ["Si", 0.3333, 0.1667, 0.3737], ["Si", 0.5, 0.5, 0.3737], ["Si", 0.6667, 0.8333, 0.3737], ["Si", 0.5, 1.0, 0.3737], ["Si", 0.6667, 0.3333, 0.3737], ["Si", 0.8333, 0.6667, 0.3737], ["Si", 0.8333, 0.1667, 0.3737], ["C", 0.1667, 0.6667, 0.3601], ["C", 0.3333, 0.0, 0.3601], ["C", 0.1667, 0.1667, 0.3601], ["C", 0.3333, 0.5, 0.3601], ["C", 0.5, 0.8333, 0.3601], ["C", 0.5, 0.3333, 0.3601], ["C", 0.6667, 0.6667, 0.3601], ["C", 0.8333, 0.0, 0.3601], ["C", 0.6667, 0.1667, 0.3601], ["C", 0.8333, 0.5, 0.3601], ["C", 0.0, 0.8333, 0.3601], ["C", 0.0, 0.3333, 0.3601], ["H", 0.1667, 0.6667, 0.337], ["H", 0.3333, 0.0, 0.337], ["H", 0.1667, 0.1667, 0.337], ["H", 0.3333, 0.5, 0.337], ["H", 0.5, 0.8333, 0.337], ["H", 0.5, 0.3333, 0.337], ["H", 0.6667, 0.6667, 0.337], ["H", 0.8333, 0.0, 0.337], ["H", 0.6667, 0.1667, 0.337], ["H", 0.8333, 0.5, 0.337], ["H", 0.0, 0.8333, 0.337], ["H", 0.0, 0.3333, 0.337], ["Si", 0.9942, 0.4995, 0.0006], ["Si", 0.1681, 0.8338, 0.0], ["Si", 0.0083, 0.0042, 0.9988], ["Si", 0.1631, 0.3335, 0.0012], ["Si", 0.329, 0.663, 0.0021], ["Si", 0.3359, 0.1688, 0.0009], ["Si", 0.498, 0.496, 0.9991], ["Si", 0.6684, 0.8292, 0.9982], ["Si", 0.5057, 0.0067, 0.9983], ["Si", 0.6676, 0.3332, 0.0008], ["Si", 0.8348, 0.6725, 0.9994], ["Si", 0.8341, 0.1673, 0.0014], ["C", 0.1657, 0.6657, 0.0138], ["C", 0.3362, 0.0001, 0.0128], ["C", 0.1693, 0.1698, 0.0142], ["C", 0.3332, 0.5005, 0.0133], ["C", 0.4999, 0.8332, 0.0102], ["C", 0.5016, 0.3339, 0.0139], ["C", 0.6647, 0.6645, 0.0132], ["C", 0.8351, 0.9983, 0.0121], ["C", 0.6673, 0.1666, 0.015], ["C", 0.8309, 0.5032, 0.0136], ["C", 0.003, 0.8355, 0.0134], ["C", 0.9982, 0.3349, 0.0144], ["Si", 0.1665, 0.6662, 0.0546], ["Si", 0.3342, 0.0002, 0.0538], ["Si", 0.1667, 0.1668, 0.0543], ["Si", 0.3335, 0.5003, 0.0544], ["Si", 0.5, 0.8334, 0.0536], ["Si", 0.5007, 0.3338, 0.0542], ["Si", 0.6666, 0.6659, 0.0538], ["Si", 0.834, 0.999, 0.0535], ["Si", 0.6662, 0.1666, 0.0547], ["Si", 0.8323, 0.5005, 0.0542], ["Si", 0.0006, 0.834, 0.0539], ["Si", 0.9991, 0.3334, 0.0546], ["C", 0.1667, 0.5, 0.0677], ["C", 0.3333, 0.8333, 0.0677], ["C", 0.1667, 1.0, 0.0677], ["C", 0.3333, 0.3333, 0.0677], ["C", 0.5, 0.6667, 0.0677], ["C", 0.5, 0.1667, 0.0677], ["C", 0.6667, 0.5, 0.0677], ["C", 0.8333, 0.8333, 0.0677], ["C", 0.6667, 1.0, 0.0677], ["C", 0.8333, 0.3333, 0.0677], ["C", 0.0, 0.6667, 0.0677], ["C", 0.0, 0.1667, 0.0677], ["Si", 0.1667, 0.5, 0.1086], ["Si", 0.3333, 0.8333, 0.1086], ["Si", 0.1667, 1.0, 0.1086], ["Si", 0.3333, 0.3333, 0.1086], ["Si", 0.5, 0.6667, 0.1086], ["Si", 0.5, 0.1667, 0.1086], ["Si", 0.6667, 0.5, 0.1086], ["Si", 0.8333, 0.8333, 0.1086], ["Si", 0.6667, 1.0, 0.1086], ["Si", 0.8333, 0.3333, 0.1086], ["Si", 0.0, 0.6667, 0.1086], ["Si", 0.0, 0.1667, 0.1086], ["C", 0.1667, 0.6667, 0.1222], ["C", 0.3333, 0.0, 0.1222], ["C", 0.1667, 0.1667, 0.1222], ["C", 0.3333, 0.5, 0.1222], ["C", 0.5, 0.8333, 0.1222], ["C", 0.5, 0.3333, 0.1222], ["C", 0.6667, 0.6667, 0.1222], ["C", 0.8333, 0.0, 0.1222], ["C", 0.6667, 0.1667, 0.1222], ["C", 0.8333, 0.5, 0.1222], ["C", 0.0, 0.8333, 0.1222], ["C", 0.0, 0.3333, 0.1222], ["Si", 0.1667, 0.6667, 0.1629], ["Si", 0.3333, 0.0, 0.1629], ["Si", 0.1667, 0.1667, 0.1629], ["Si", 0.3333, 0.5, 0.1629], ["Si", 0.5, 0.8333, 0.1629], ["Si", 0.5, 0.3333, 0.1629], ["Si", 0.6667, 0.6667, 0.1629], ["Si", 0.8333, 0.0, 0.1629], ["Si", 0.6667, 0.1667, 0.1629], ["Si", 0.8333, 0.5, 0.1629], ["Si", 0.0, 0.8333, 0.1629], ["Si", 0.0, 0.3333, 0.1629], ["C", 1.0, 0.5, 0.1763], ["C", 0.1667, 0.8333, 0.1763], ["C", 0.0, 0.0, 0.1763], ["C", 0.1667, 0.3333, 0.1763], ["C", 0.3333, 0.6667, 0.1763], ["C", 0.3333, 0.1667, 0.1763], ["C", 0.5, 0.5, 0.1763], ["C", 0.6667, 0.8333, 0.1763], ["C", 0.5, 1.0, 0.1763], ["C", 0.6667, 0.3333, 0.1763], ["C", 0.8333, 0.6667, 0.1763], ["C", 0.8333, 0.1667, 0.1763], ["Si", 1.0, 0.5, 0.2171], ["Si", 0.1667, 0.8333, 0.2171], ["Si", 0.0, 0.0, 0.2171], ["Si", 0.1667, 0.3333, 0.2171], ["Si", 0.3333, 0.6667, 0.2171], ["Si", 0.3333, 0.1667, 0.2171], ["Si", 0.5, 0.5, 0.2171], ["Si", 0.6667, 0.8333, 0.2171], ["Si", 0.5, 1.0, 0.2171], ["Si", 0.6667, 0.3333, 0.2171], ["Si", 0.8333, 0.6667, 0.2171], ["Si", 0.8333, 0.1667, 0.2171], ["C", 0.1667, 0.6667, 0.2307], ["C", 0.3333, 0.0, 0.2307], ["C", 0.1667, 0.1667, 0.2307], ["C", 0.3333, 0.5, 0.2307], ["C", 0.5, 0.8333, 0.2307], ["C", 0.5, 0.3333, 0.2307], ["C", 0.6667, 0.6667, 0.2307], ["C", 0.8333, 0.0, 0.2307], ["C", 0.6667, 0.1667, 0.2307], ["C", 0.8333, 0.5, 0.2307], ["C", 0.0, 0.8333, 0.2307], ["C", 0.0, 0.3333, 0.2307], ["H", 0.1667, 0.6667, 0.2538], ["H", 0.3333, 0.0, 0.2538], ["H", 0.1667, 0.1667, 0.2538], ["H", 0.3333, 0.5, 0.2538], ["H", 0.5, 0.8333, 0.2538], ["H", 0.5, 0.3333, 0.2538], ["H", 0.6667, 0.6667, 0.2538], ["H", 0.8333, 0.0, 0.2538], ["H", 0.6667, 0.1667, 0.2538], ["H", 0.8333, 0.5, 0.2538], ["H", 0.0, 0.8333, 0.2538], ["H", 0.0, 0.3333, 0.2538], ["O", 0.3303, 0.0203, 0.6691], ["O", 0.8229, 0.1746, 0.9666], ["Si", 0.3594, 0.4507, 0.714], ["O", 0.1296, 0.8191, 0.7857], ["Ti", 0.5204, 0.148, 0.6544], ["O", 0.0837, 0.2203, 0.7671], ["Ti", 0.8508, 0.875, 0.8786], ["O", 0.0372, 0.017, 0.9641], ["O", 0.727, 0.4306, 0.8481], ["Si", 0.8763, 0.3519, 0.9024], ["Si", 0.2308, 0.5978, 0.7559], ["Ti", 0.8336, 0.5064, 0.6496], ["O", 0.7044, 0.2847, 0.6769], ["O", 0.8799, 0.0419, 0.673], ["O", 0.8421, 0.4832, 0.9018], ["O", 0.9341, 0.7243, 0.7355], ["O", 0.7768, 0.5566, 0.6842], ["Si", 0.4562, 0.9006, 0.7535], ["O", 0.7513, 0.6908, 0.8677], ["O", 0.3406, 0.1674, 0.966], ["O", 0.2504, 0.2793, 0.9228], ["O", 0.6481, 0.1375, 0.8379], ["O", 0.0364, 0.9217, 0.8748], ["O", 0.2539, 0.8732, 0.852], ["Ti", 0.5995, 0.2747, 0.8279], ["O", 0.0088, 0.8872, 0.6688], ["O", 0.5262, 0.4883, 0.7195], ["O", 0.6485, 0.8037, 0.6761], ["O", 0.9985, 0.0103, 0.6253], ["O", 0.4837, 0.3117, 0.6716], ["O", 0.5323, 0.3765, 0.8951], ["O", 0.1682, 0.8506, 0.628], ["O", 0.2209, 0.3408, 0.8151], ["O", 0.5011, 0.996, 0.6256], ["Si", 0.7559, 0.7545, 0.942], ["O", 0.6326, 0.3171, 0.7893], ["O", 0.5851, 0.0139, 0.673], ["Si", 0.0913, 0.3233, 0.7941], ["O", 0.6716, 0.3161, 0.9657], ["O", 0.8522, 0.1731, 0.6254], ["O", 0.3637, 0.7458, 0.7699], ["O", 0.4413, 0.2921, 0.8388], ["O", 0.151, 0.0472, 0.8218], ["O", 0.0206, 0.6101, 0.6708], ["Ti", 0.6174, 0.3971, 0.705], ["O", 0.3806, 0.6889, 0.6243], ["Ti", 0.2277, 0.9314, 0.8167], ["Ti", 0.9745, 0.6202, 0.7125], ["O", 0.9623, 0.4843, 0.625], ["O", 0.6613, 0.6126, 0.9222], ["Ti", 0.8257, 0.1624, 0.843], ["O", 0.3504, 0.7616, 0.6739], ["O", 0.151, 0.3359, 0.9668], ["O", 0.2607, 0.0213, 0.9135], ["O", 0.7362, 0.2153, 0.9187], ["O", 0.3451, 0.9592, 0.7453], ["O", 0.8399, 0.7001, 0.9644], ["Ti", 0.6764, 0.9656, 0.7004], ["O", 0.8235, 0.6503, 0.6274], ["O", 0.2507, 0.2804, 0.7208], ["Ti", 0.2035, 0.4342, 0.9324], ["O", 0.4773, 0.477, 0.9647], ["O", 0.8159, 0.9989, 0.8571], ["Ti", 0.1744, 0.8821, 0.8861], ["O", 0.5585, 0.2523, 0.73], ["Ti", 0.1318, 0.856, 0.7476], ["Ti", 0.0018, 0.2228, 0.6505], ["Ti", 0.1957, 0.7848, 0.6696], ["Si", 0.6881, 0.1828, 0.9519], ["Ti", 0.506, 0.171, 0.7672], ["O", 0.5398, 0.8726, 0.7268], ["O", 0.3496, 0.1549, 0.6247], ["Ti", 0.7093, 0.5099, 0.8815], ["O", 0.1206, 0.635, 0.7393], ["O", 0.1181, 0.0172, 0.7427], ["Si", 0.3708, 0.3602, 0.6568], ["O", 0.1686, 0.8202, 0.965], ["O", 0.3376, 0.2308, 0.7709], ["O", 0.9816, 0.5157, 0.9663], ["O", 0.8448, 0.8807, 0.9186], ["O", 0.3741, 0.5379, 0.9117], ["O", 0.3077, 0.5426, 0.7326], ["O", 0.7858, 0.1433, 0.7163], ["Ti", 0.1999, 0.1061, 0.9394], ["O", 0.9397, 0.2501, 0.8111], ["O", 0.6703, 0.8119, 0.9631], ["Ti", 0.506, 0.8257, 0.6504], ["Ti", 0.174, 0.0264, 0.6508], ["O", 0.4499, 0.4511, 0.6274], ["Ti", 0.1174, 0.6581, 0.9428], ["Ti", 0.3006, 0.2256, 0.8129], ["O", 0.2616, 0.6205, 0.9519], ["Ti", 0.8366, 0.8776, 0.6557], ["O", 0.576, 0.0428, 0.7705], ["O", 0.157, 0.8161, 0.7044], ["O", 0.8546, 0.4187, 0.7198], ["O", 0.9712, 0.3245, 0.6781], ["O", 0.3981, 0.083, 0.8049], ["O", 0.5398, 0.035, 0.9631], ["Si", 0.1959, 0.1866, 0.7502], ["O", 0.2047, 0.2109, 0.6605], ["O", 0.0368, 0.4175, 0.9177], ["O", 0.8964, 0.2929, 0.872], ["O", 0.1449, 0.3436, 0.6247], ["Si", 0.8323, 0.2893, 0.6988], ["O", 0.6615, 0.3278, 0.6266], ["O", 0.1419, 0.482, 0.7807], ["Ti", 0.4725, 0.4525, 0.9236], ["O", 0.1116, 0.7167, 0.9063], ["O", 0.3549, 0.4702, 0.6789], ["O", 0.6842, 0.8505, 0.6253]]}, "definitions": "The barrier for holes is the channel's valence edge less the insulator's, and that for electrons is the insulator's conduction edge less the channel's. By our own rule, the glass's valence edge passes over one filled level for every 20 anions, which in oxides usually puts it 0.2 to 0.7 eV under the highest, and with nitrogen can put it further. Its conduction edge passes over up to as many empty levels that are spread over fewer than ten atoms.", "run_times": ["r²SCAN and HSE06 on the channel's crystal (8 atoms): 8 s on 16 vCPUs (Intel Xeon).", "melt, quench and vibrations of the glass with PET-MAD, 6 runs (108 atoms): 1,566 to 6,342 s each on 4 vCPUs (AMD EPYC, Intel Xeon).", "r²SCAN relaxation of the glass in the DFT code, 6 runs (108 atoms): 240 to 844 s each on 16 vCPUs (AMD EPYC, Intel Xeon).", "levels of the glass in the DFT code, once with HSE06 and twice with dielectric-dependent PBE0, 6 runs (108 atoms): 323 to 597 s each on 16 vCPUs (AMD EPYC, Intel Xeon).", "melt and quench of the insulator on the channel with PET-MAD, 10 runs (279 atoms): 758 to 2,045 s each on 16 vCPUs (AMD EPYC, Intel Xeon).", "r²SCAN relaxation of the stack in the DFT code, 10 runs (375 atoms): 203 to 342 s each on 16 vCPUs (AMD EPYC, Intel Xeon)."]}